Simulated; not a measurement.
{"material": "amorphous La₀.₇B₀.₃O₁.₅ on Si", "family": "amorphous insulators on silicon, germanium and other cubic channels", "design": {"channel": "Si", "host": "La", "guest": "B", "share": 0.3, "nitrogen": 0}, "what": "one periodic stack of amorphous La₀.₇B₀.₃O₁.₅ and Si(001), with two interfaces", "formula": "La31B13O82Si88", "method": "A stack is periodic, with two abrupt interfaces on Si(001), and has no native oxide, interlayer, hydrogen or fixed charge. The insulator has just enough extra anions to take the electrons of the faces' cut bonds. The insulator was melted and quenched between the faces by the learned potential PET-MAD, with every mass set to 25 u, under restraints that keep the channel whole, its back bonds free of anions, the anions apart and the film unpolarised. Then r²SCAN relaxed it for up to about eight steps at one k-point, with the channel's inner planes held, and lined up the two sides by the potentials at their atoms. The insulator's edges are medians over 6 cells of the glass alone, which PET-MAD quenched and r²SCAN relaxed. They are from PBE0 with 1/ε∞ of exact exchange, in one snapshot of PET-MAD's zero-point and 300 K vibrations. The channel's edges are HSE06's at r²SCAN's lattice, with the valence edge raised as spin–orbit coupling raises r²SCAN's. The code is our DFT code, but for the channel's lattice and spin–orbit shift and the glass's ε∞, which are VASP's.", "check_against_measurements": {"summary": "This method failed its check, against internal photoemission from one group on 12 channels and photoemission from seven groups on silicon. Between channels, a change in the insulator's conduction edge over the channel's valence edge was 0.68 eV off (root mean square), where 0.5 was allowed and predicting no change gives 0.70. A change of insulator was 0.69 eV off for electrons, against 0.64, and 0.87 for holes, against 0.92. Without silica, both were about twice as far off as predicting no change. Against internal photoemission, the conduction edges of insulators other than silica lay 0.5 eV too low on silicon, on average, and 0.5 eV too high on germanium. Barriers for holes were 0.7 eV too high on average, and Al₂O₃'s and HfO₂'s on silicon 0.9 to 2.3 eV too high. Nine of the alloy channels weren't compared, SiGe among them. The channel's gap, which the barrier for electrons subtracts, is unchecked, as are the density, the permittivity and the bonds.", "properties": {}}, "caveats": ["The potential feels no long-range field, and it sets where the ions near the interface end up, and so the interface's dipole. Melting eight pairs again in r²SCAN moved their mean barriers by up to 0.7 eV, and the standard errors leave that out.", "A stack has a gap if r²SCAN gives it over 0.3 eV at its one k-point. The others are averaged in, and the mean is unsound if they are the majority.", "By our own rule, a cell is partly crystallised if its cations' strongest Bragg peak is over half a perfect crystal's. Glassy ones have 0.15 to 0.4 of it, and some lie between.", "The hybrid's gaps of these glasses can miss those of real films by about 2 eV either way. Silica's is 9.9 eV against a measured 8.9 (Afanas'ev and Stesmans, 2000)."], "against_photoemission": "This very pair wasn't compared. In the check's AlLaO₃ on Si, the insulator's conduction edge over the channel's valence edge is within 0.1 eV of one group's measured value, and the barrier for holes is 0.36 eV above what follows from that group's gap of the insulator. In the check's LaLuO₃ on Si, the insulator's conduction edge over the channel's valence edge is 0.12 eV below one group's measured value, and the barrier for holes is 0.21 eV above what follows from that group's gap of the insulator. In the check's LaScO₃ on Si, the insulator's conduction edge over the channel's valence edge is 0.18 eV below one group's measured value, and the barrier for holes is within 0.1 eV of what follows from that group's gap of the insulator. This design may miss by another amount.", "this_stack": {"electron_barrier_ev": 2.547, "hole_barrier_ev": 2.339, "r2scan_gap_at_one_k_point_ev": 1.019}, "mean_of_all_stacks": {"electron_barrier_ev": 2.411, "hole_barrier_ev": 2.474, "percent_with_a_gap": 70.0}, "partly_crystallised": false, "strongest_bragg_peak_of_the_cations": 0.231, "mean_atom_of_the_channel_faces": {"bonds_to_insulator_anions": 2.0, "bonds_to_insulator_cations": 0.0, "bonds_along_the_face": 0.0, "share_with_under_four_bonds": 0.0}, "largest_force_left_ev_angstrom": 0.288, "quench_ps": 14.7, "structure_from_learned_potential": {"lattice_angstrom": [[10.88, 0.0, 0.0], [0.0, 10.88, 0.0], [0.0, 0.0, 31.593]], "sites_fractional": [["Si", 0.9808, 0.9819, 0.4341], ["Si", 0.2676, 0.2706, 0.431], ["Si", 0.0309, 0.5173, 0.433], ["Si", 0.2369, 0.7236, 0.4315], ["Si", 0.5239, 0.0276, 0.4292], ["Si", 0.7362, 0.2261, 0.4306], ["Si", 0.4713, 0.4792, 0.4323], ["Si", 0.7738, 0.7774, 0.4305], ["Si", 0.1287, 0.377, 0.3874], ["Si", 0.3767, 0.1298, 0.3879], ["Si", 0.1283, 0.8751, 0.3914], ["Si", 0.3743, 0.6207, 0.3868], ["Si", 0.6242, 0.3745, 0.3899], ["Si", 0.8791, 0.1223, 0.3883], ["Si", 0.6276, 0.8785, 0.3878], ["Si", 0.8797, 0.6248, 0.3902], ["Si", 0.0013, 0.2509, 0.3454], ["Si", 0.2505, 0.0006, 0.3462], ["Si", 0.0025, 0.752, 0.3459], ["Si", 0.2499, 0.4999, 0.3432], ["Si", 0.5014, 0.2522, 0.3444], ["Si", 0.7521, 0.0011, 0.344], ["Si", 0.5012, 0.7503, 0.3455], ["Si", 0.7507, 0.5009, 0.3465], ["Si", 0.125, 0.125, 0.3013], ["Si", 0.375, 0.375, 0.3013], ["Si", 0.125, 0.625, 0.3013], ["Si", 0.375, 0.875, 0.3013], ["Si", 0.625, 0.125, 0.3013], ["Si", 0.875, 0.375, 0.3013], ["Si", 0.625, 0.625, 0.3013], ["Si", 0.875, 0.875, 0.3013], ["Si", 0.0, 0.0, 0.2583], ["Si", 0.25, 0.25, 0.2583], ["Si", 0.0, 0.5, 0.2583], ["Si", 0.25, 0.75, 0.2583], ["Si", 0.5, 0.0, 0.2583], ["Si", 0.75, 0.25, 0.2583], ["Si", 0.5, 0.5, 0.2583], ["Si", 0.75, 0.75, 0.2583], ["Si", 0.125, 0.375, 0.2152], ["Si", 0.375, 0.125, 0.2152], ["Si", 0.125, 0.875, 0.2152], ["Si", 0.375, 0.625, 0.2152], ["Si", 0.625, 0.375, 0.2152], ["Si", 0.875, 0.125, 0.2152], ["Si", 0.625, 0.875, 0.2152], ["Si", 0.875, 0.625, 0.2152], ["Si", 0.0, 0.25, 0.1722], ["Si", 0.25, 0.0, 0.1722], ["Si", 0.0, 0.75, 0.1722], ["Si", 0.25, 0.5, 0.1722], ["Si", 0.5, 0.25, 0.1722], ["Si", 0.75, 0.0, 0.1722], ["Si", 0.5, 0.75, 0.1722], ["Si", 0.75, 0.5, 0.1722], ["Si", 0.125, 0.125, 0.1291], ["Si", 0.375, 0.375, 0.1291], ["Si", 0.125, 0.625, 0.1291], ["Si", 0.375, 0.875, 0.1291], ["Si", 0.625, 0.125, 0.1291], ["Si", 0.875, 0.375, 0.1291], ["Si", 0.625, 0.625, 0.1291], ["Si", 0.875, 0.875, 0.1291], ["Si", 0.0021, 0.9978, 0.0862], ["Si", 0.2566, 0.2449, 0.0866], ["Si", 0.0039, 0.496, 0.0853], ["Si", 0.2537, 0.7464, 0.0848], ["Si", 0.5037, 0.9965, 0.085], ["Si", 0.7539, 0.2464, 0.0852], ["Si", 0.4993, 0.5016, 0.0867], ["Si", 0.7547, 0.7439, 0.0868], ["Si", 0.1369, 0.3722, 0.0438], ["Si", 0.3811, 0.1221, 0.0413], ["Si", 0.126, 0.8708, 0.0432], ["Si", 0.3788, 0.6222, 0.0402], ["Si", 0.6275, 0.3777, 0.0455], ["Si", 0.8808, 0.121, 0.0411], ["Si", 0.6295, 0.8651, 0.0436], ["Si", 0.8784, 0.6195, 0.0423], ["Si", 0.0357, 0.229, 0.0019], ["Si", 0.2339, 0.0102, 0.0007], ["Si", 0.9883, 0.7589, 1.0], ["Si", 0.275, 0.4752, 0.9977], ["Si", 0.4929, 0.2726, 0.0015], ["Si", 0.7755, 0.9651, 0.0018], ["Si", 0.5261, 0.725, 0.9978], ["Si", 0.7349, 0.5116, 0.0003], ["O", 0.8864, 0.0005, 0.7349], ["La", 0.1826, 0.2865, 0.6691], ["O", 0.282, 0.9556, 0.956], ["O", 0.6307, 0.6175, 0.9848], ["O", 0.3361, 0.7112, 0.7381], ["La", 0.9205, 0.2348, 0.7418], ["O", 0.1138, 0.6128, 0.8668], ["La", 0.4949, 0.013, 0.9363], ["O", 0.0218, 0.032, 0.4811], ["O", 0.827, 0.6573, 0.8837], ["La", 0.2518, 0.9812, 0.5021], ["O", 0.2322, 0.0963, 0.8292], ["O", 0.9923, 0.2903, 0.9579], ["O", 0.5346, 0.4025, 0.6739], ["B", 0.4599, 0.323, 0.6516], ["B", 0.7858, 0.3133, 0.8517], ["La", 0.0712, 0.5752, 0.718], ["O", 0.1412, 0.8873, 0.5564], ["O", 0.1822, 0.7011, 0.658], ["La", 0.1074, 0.9394, 0.8034], ["O", 0.4277, 0.8899, 0.8712], ["O", 0.6143, 0.6888, 0.6661], ["La", 0.5282, 0.8193, 0.7206], ["La", 0.7071, 0.5245, 0.7089], ["O", 0.8743, 0.5641, 0.7562], ["O", 0.3706, 0.3737, 0.4462], ["B", 0.5495, 0.8652, 0.8614], ["La", 0.0416, 0.9652, 0.6769], ["La", 0.1683, 0.3003, 0.8062], ["O", 0.2241, 0.5144, 0.9515], ["La", 0.4783, 0.1006, 0.5877], ["O", 0.4662, 0.9756, 0.4724], ["La", 0.7943, 0.2129, 0.9349], ["O", 0.9927, 0.4298, 0.649], ["B", 0.7424, 0.1044, 0.5639], ["O", 0.7299, 0.5421, 0.547], ["O", 0.4949, 0.9444, 0.6335], ["O", 0.7974, 0.2825, 0.4733], ["O", 0.1282, 0.8982, 0.8809], ["O", 0.5309, 0.5437, 0.4736], ["O", 0.7252, 0.8738, 0.7623], ["O", 0.6819, 0.1906, 0.5886], ["O", 0.9135, 0.8647, 0.8277], ["O", 0.6288, 0.1202, 0.7841], ["O", 0.6312, 0.1254, 0.4435], ["O", 0.377, 0.3292, 0.8245], ["La", 0.6369, 0.5938, 0.9009], ["La", 0.1438, 0.107, 0.9007], ["B", 0.1825, 0.6189, 0.8297], ["O", 0.9216, 0.0665, 0.9002], ["La", 0.7502, 0.5009, 0.4781], ["O", 0.9989, 0.1719, 0.6763], ["La", 0.3523, 0.3721, 0.9001], ["O", 0.8827, 0.865, 0.9861], ["B", 0.2622, 0.6046, 0.6491], ["O", 0.4038, 0.2266, 0.6726], ["O", 0.8783, 0.8763, 0.4467], ["O", 0.1963, 0.0703, 0.6263], ["O", 0.9001, 0.6182, 0.6711], ["O", 0.1537, 0.3271, 0.8817], ["O", 0.8272, 0.7335, 0.5694], ["O", 0.9905, 0.1378, 0.8044], ["B", 0.7296, 0.6628, 0.56], ["La", 0.9291, 0.8447, 0.9016], ["O", 0.6433, 0.493, 0.8311], ["O", 0.1984, 0.2106, 0.4712], ["La", 0.9367, 0.9112, 0.5512], ["O", 0.3578, 0.6285, 0.6208], ["O", 0.5658, 0.2239, 0.9605], ["O", 0.4504, 0.3317, 0.6085], ["O", 0.7796, 0.4558, 0.9555], ["B", 0.6708, 0.4067, 0.8006], ["O", 0.2707, 0.1255, 0.558], ["La", 0.279, 0.7468, 0.9021], ["O", 0.7172, 0.7227, 0.4741], ["La", 0.5542, 0.5291, 0.6109], ["O", 0.1299, 0.6246, 0.4455], ["O", 0.7832, 0.472, 0.6319], ["O", 0.4855, 0.7756, 0.9518], ["La", 0.511, 0.7785, 0.5028], ["O", 0.7792, 0.3365, 0.8077], ["O", 0.6928, 0.976, 0.6974], ["B", 0.2509, 0.7941, 0.7264], ["O", 0.384, 0.3704, 0.9846], ["O", 0.2954, 0.9003, 0.7021], ["O", 0.1298, 0.8007, 0.7388], ["O", 0.4038, 0.8978, 0.5499], ["O", 0.5925, 0.7537, 0.8484], ["O", 0.4078, 0.034, 0.7479], ["La", 0.7929, 0.0482, 0.8229], ["O", 0.1339, 0.1197, 0.9859], ["La", 0.4464, 0.1159, 0.8272], ["La", 0.5813, 0.1929, 0.7203], ["O", 0.8612, 0.1316, 0.551], ["O", 0.6115, 0.7118, 0.5687], ["O", 0.6036, 0.3913, 0.7652], ["O", 0.2458, 0.4946, 0.6694], ["O", 0.2637, 0.7167, 0.8271], ["O", 0.3043, 0.7736, 0.4735], ["O", 0.4243, 0.5655, 0.8801], ["O", 0.1942, 0.0783, 0.7299], ["La", 0.8642, 0.2589, 0.627], ["O", 0.7123, 0.0122, 0.9587], ["O", 0.9773, 0.456, 0.4762], ["O", 0.0836, 0.217, 0.5832], ["O", 0.8714, 0.363, 0.877], ["O", 0.764, 0.2813, 0.6963], ["O", 0.6905, 0.9905, 0.5591], ["La", 0.2981, 0.8455, 0.6108], ["O", 0.3816, 0.1544, 0.8998], ["O", 0.903, 0.9452, 0.6231], ["O", 0.5941, 0.6525, 0.7596], ["O", 0.6253, 0.9661, 0.8686], ["O", 0.7045, 0.2273, 0.8672], ["O", 0.0367, 0.7077, 0.9549], ["B", 0.7704, 0.9498, 0.7311], ["La", 0.4337, 0.5656, 0.801], ["La", 0.0072, 0.2454, 0.507], ["O", 0.0988, 0.353, 0.7347], ["B", 0.8961, 0.5135, 0.6475], ["O", 0.1875, 0.5278, 0.7998], ["La", 0.7843, 0.6928, 0.8044], ["B", 0.3, 0.0142, 0.7272], ["La", 0.0078, 0.4892, 0.915], ["La", 0.6985, 0.8575, 0.626], ["B", 0.18, 0.1352, 0.5886]]}, "structure_after_r2scan": {"lattice_angstrom": [[10.88, 0.0, 0.0], [0.0, 10.88, 0.0], [0.0, 0.0, 31.593]], "sites_fractional": [["Si", 0.9774, 0.9842, 0.432], ["Si", 0.264, 0.2748, 0.4294], ["Si", 0.03, 0.5237, 0.4332], ["Si", 0.2384, 0.7285, 0.4325], ["Si", 0.519, 0.0383, 0.4269], ["Si", 0.7337, 0.2319, 0.4277], ["Si", 0.4706, 0.4791, 0.4316], ["Si", 0.7707, 0.779, 0.429], ["Si", 0.1262, 0.3833, 0.3869], ["Si", 0.3725, 0.1356, 0.3855], ["Si", 0.1286, 0.8774, 0.3912], ["Si", 0.3729, 0.6232, 0.3874], ["Si", 0.6215, 0.378, 0.388], ["Si", 0.8773, 0.1255, 0.3868], ["Si", 0.6233, 0.8819, 0.3877], ["Si", 0.8788, 0.6277, 0.3895], ["Si", 0.0023, 0.2529, 0.3449], ["Si", 0.2501, 0.0006, 0.3453], ["Si", 0.0034, 0.7533, 0.3456], ["Si", 0.251, 0.502, 0.3429], ["Si", 0.5018, 0.2537, 0.343], ["Si", 0.7512, 0.001, 0.3436], ["Si", 0.5005, 0.7503, 0.3454], ["Si", 0.7514, 0.5021, 0.3457], ["Si", 0.125, 0.125, 0.3013], ["Si", 0.375, 0.375, 0.3013], ["Si", 0.125, 0.625, 0.3013], ["Si", 0.375, 0.875, 0.3013], ["Si", 0.625, 0.125, 0.3013], ["Si", 0.875, 0.375, 0.3013], ["Si", 0.625, 0.625, 0.3013], ["Si", 0.875, 0.875, 0.3013], ["Si", 0.0, 0.0, 0.2583], ["Si", 0.25, 0.25, 0.2583], ["Si", 0.0, 0.5, 0.2583], ["Si", 0.25, 0.75, 0.2583], ["Si", 0.5, 0.0, 0.2583], ["Si", 0.75, 0.25, 0.2583], ["Si", 0.5, 0.5, 0.2583], ["Si", 0.75, 0.75, 0.2583], ["Si", 0.125, 0.375, 0.2152], ["Si", 0.375, 0.125, 0.2152], ["Si", 0.125, 0.875, 0.2152], ["Si", 0.375, 0.625, 0.2152], ["Si", 0.625, 0.375, 0.2152], ["Si", 0.875, 0.125, 0.2152], ["Si", 0.625, 0.875, 0.2152], ["Si", 0.875, 0.625, 0.2152], ["Si", 0.0, 0.25, 0.1722], ["Si", 0.25, 0.0, 0.1722], ["Si", 0.0, 0.75, 0.1722], ["Si", 0.25, 0.5, 0.1722], ["Si", 0.5, 0.25, 0.1722], ["Si", 0.75, 0.0, 0.1722], ["Si", 0.5, 0.75, 0.1722], ["Si", 0.75, 0.5, 0.1722], ["Si", 0.125, 0.125, 0.1291], ["Si", 0.375, 0.375, 0.1291], ["Si", 0.125, 0.625, 0.1291], ["Si", 0.375, 0.875, 0.1291], ["Si", 0.625, 0.125, 0.1291], ["Si", 0.875, 0.375, 0.1291], ["Si", 0.625, 0.625, 0.1291], ["Si", 0.875, 0.875, 0.1291], ["Si", 0.9989, 1.0, 0.0864], ["Si", 0.2538, 0.2475, 0.0868], ["Si", 0.0011, 0.499, 0.0854], ["Si", 0.2507, 0.7489, 0.0851], ["Si", 0.5002, 0.9999, 0.0852], ["Si", 0.75, 0.2499, 0.0855], ["Si", 0.497, 0.5041, 0.0864], ["Si", 0.7519, 0.7465, 0.0866], ["Si", 0.1328, 0.3751, 0.0445], ["Si", 0.3769, 0.1254, 0.0412], ["Si", 0.122, 0.8726, 0.0435], ["Si", 0.3738, 0.6257, 0.0402], ["Si", 0.6241, 0.3801, 0.0448], ["Si", 0.874, 0.1236, 0.0421], ["Si", 0.6245, 0.8693, 0.044], ["Si", 0.8753, 0.6222, 0.0418], ["Si", 0.0273, 0.2323, 0.0037], ["Si", 0.2266, 0.0148, 0.0015], ["Si", 0.9824, 0.7655, 0.9996], ["Si", 0.2696, 0.478, 0.9982], ["Si", 0.4859, 0.2772, 0.0009], ["Si", 0.767, 0.9716, 0.0016], ["Si", 0.5201, 0.7316, 0.9982], ["Si", 0.7284, 0.5179, 0.9997], ["O", 0.8702, 0.9992, 0.7351], ["La", 0.1375, 0.3042, 0.6684], ["O", 0.2709, 0.9612, 0.9562], ["O", 0.623, 0.6228, 0.9856], ["O", 0.3089, 0.7336, 0.7385], ["La", 0.8786, 0.2394, 0.7385], ["O", 0.0886, 0.6197, 0.8677], ["La", 0.4803, 0.0213, 0.9347], ["O", 0.0155, 0.0348, 0.4793], ["O", 0.7757, 0.7015, 0.8834], ["La", 0.245, 0.9916, 0.5009], ["O", 0.1931, 0.1127, 0.8289], ["O", 0.9814, 0.2942, 0.96], ["O", 0.4952, 0.4261, 0.6756], ["B", 0.431, 0.3468, 0.6502], ["B", 0.7745, 0.339, 0.8515], ["La", 0.0443, 0.5961, 0.7249], ["O", 0.1286, 0.8951, 0.5549], ["O", 0.1527, 0.7213, 0.6585], ["La", 0.0642, 0.9601, 0.8026], ["O", 0.3905, 0.9066, 0.8718], ["O", 0.5983, 0.707, 0.6617], ["La", 0.4997, 0.8492, 0.7147], ["La", 0.6879, 0.5586, 0.7077], ["O", 0.845, 0.6168, 0.7558], ["O", 0.3697, 0.3734, 0.4455], ["B", 0.5079, 0.8776, 0.8587], ["La", 0.0175, 0.9725, 0.676], ["La", 0.1273, 0.3177, 0.8081], ["O", 0.2119, 0.5191, 0.9532], ["La", 0.4213, 0.1236, 0.5991], ["O", 0.4536, 0.9965, 0.4701], ["La", 0.7811, 0.2261, 0.9352], ["O", 0.9551, 0.3995, 0.6318], ["B", 0.709, 0.0807, 0.5531], ["O", 0.725, 0.5512, 0.5492], ["O", 0.4612, 0.9492, 0.6395], ["O", 0.7959, 0.2906, 0.4696], ["O", 0.0996, 0.9104, 0.882], ["O", 0.5323, 0.54, 0.4728], ["O", 0.6851, 0.9146, 0.7649], ["O", 0.6393, 0.1283, 0.5867], ["O", 0.879, 0.892, 0.829], ["O", 0.5928, 0.1548, 0.7864], ["O", 0.6296, 0.1312, 0.4415], ["O", 0.3422, 0.3378, 0.8221], ["La", 0.6043, 0.6138, 0.9017], ["La", 0.1279, 0.1157, 0.9024], ["B", 0.1513, 0.632, 0.8299], ["O", 0.9031, 0.086, 0.9002], ["La", 0.7448, 0.5069, 0.4806], ["O", 0.9673, 0.1738, 0.6748], ["La", 0.3347, 0.3837, 0.897], ["O", 0.8761, 0.872, 0.9875], ["B", 0.2271, 0.6194, 0.6507], ["O", 0.3684, 0.247, 0.6675], ["O", 0.8763, 0.8777, 0.4444], ["O", 0.1798, 0.0756, 0.6242], ["O", 0.8891, 0.5748, 0.6719], ["O", 0.1337, 0.3396, 0.8837], ["O", 0.8168, 0.7458, 0.5709], ["O", 0.9527, 0.158, 0.802], ["B", 0.7221, 0.6721, 0.561], ["La", 0.8986, 0.8664, 0.9032], ["O", 0.6178, 0.5189, 0.8304], ["O", 0.1905, 0.2129, 0.4683], ["La", 0.9233, 0.9216, 0.5481], ["O", 0.3272, 0.6346, 0.6233], ["O", 0.5559, 0.2263, 0.9596], ["O", 0.4387, 0.3518, 0.6068], ["O", 0.7725, 0.4646, 0.9545], ["B", 0.6521, 0.4348, 0.8003], ["O", 0.24, 0.1458, 0.556], ["La", 0.2464, 0.7584, 0.9034], ["O", 0.7148, 0.7264, 0.4729], ["La", 0.5373, 0.5475, 0.6109], ["O", 0.1299, 0.6301, 0.4465], ["O", 0.743, 0.4598, 0.6332], ["O", 0.4807, 0.7824, 0.9518], ["La", 0.5233, 0.8177, 0.5046], ["O", 0.7594, 0.3645, 0.8077], ["O", 0.6909, 0.9581, 0.6918], ["B", 0.223, 0.8161, 0.7274], ["O", 0.3793, 0.3767, 0.9836], ["O", 0.2641, 0.9208, 0.7026], ["O", 0.1022, 0.8216, 0.7401], ["O", 0.3935, 0.921, 0.5516], ["O", 0.5396, 0.7664, 0.8426], ["O", 0.3766, 0.0612, 0.7452], ["La", 0.7555, 0.0741, 0.8238], ["O", 0.1254, 0.1237, 0.9875], ["La", 0.4073, 0.1269, 0.8257], ["La", 0.5343, 0.2363, 0.7245], ["O", 0.8181, 0.1389, 0.5434], ["O", 0.6009, 0.7198, 0.5673], ["O", 0.5919, 0.423, 0.763], ["O", 0.201, 0.5106, 0.6708], ["O", 0.2325, 0.7295, 0.8274], ["O", 0.3077, 0.7843, 0.4732], ["O", 0.3966, 0.5818, 0.8806], ["O", 0.1622, 0.1019, 0.7266], ["La", 0.824, 0.224, 0.6225], ["O", 0.7059, 0.0149, 0.9575], ["O", 0.9763, 0.4602, 0.4759], ["O", 0.0366, 0.1867, 0.5787], ["O", 0.8669, 0.3846, 0.8744], ["O", 0.7188, 0.2508, 0.6918], ["O", 0.6845, 0.9638, 0.5392], ["La", 0.2748, 0.8462, 0.6084], ["O", 0.3614, 0.1655, 0.8991], ["O", 0.877, 0.9731, 0.6191], ["O", 0.5655, 0.684, 0.7555], ["O", 0.5911, 0.9737, 0.8655], ["O", 0.6923, 0.2563, 0.8688], ["O", 0.0272, 0.7191, 0.9534], ["B", 0.7507, 0.9566, 0.7303], ["La", 0.4099, 0.6044, 0.8003], ["La", 0.9952, 0.2472, 0.5048], ["O", 0.0502, 0.3702, 0.7334], ["B", 0.8655, 0.4827, 0.6436], ["O", 0.1474, 0.5469, 0.7977], ["La", 0.7435, 0.7293, 0.8056], ["B", 0.268, 0.0377, 0.7254], ["La", 0.9989, 0.4928, 0.9191], ["La", 0.6699, 0.8828, 0.6202], ["B", 0.1481, 0.1325, 0.5861]]}, "definitions": "The barrier for holes is the channel's valence edge less the insulator's, and that for electrons is the insulator's conduction edge less the channel's. By our own rule, the glass's valence edge passes over one filled level for every 20 anions, which in oxides usually puts it 0.2 to 0.7 eV under the highest, and with nitrogen can put it further. Its conduction edge passes over up to as many empty levels that are spread over fewer than ten atoms.", "run_times": ["r²SCAN and HSE06 on the channel's crystal in our DFT code (8 atoms): 26 s on 16 vCPUs (Intel Xeon).", "melt, quench and vibrations of the glass with PET-MAD, 6 runs (100 atoms): 1,218 to 2,133 s each on 4 vCPUs (AMD EPYC, Intel Xeon).", "r²SCAN relaxation of the glass in our DFT code, 6 runs (100 atoms): 133 to 934 s each on 16 vCPUs (AMD EPYC, Intel Xeon).", "levels of the glass in our DFT code, once with HSE06 and twice with dielectric-dependent PBE0, 6 runs (100 atoms): 219 to 405 s each on 16 vCPUs (AMD EPYC, Intel Xeon).", "melt and quench of the insulator on the channel with PET-MAD, 10 runs (214 atoms): 681 to 6,609 s each on 16 vCPUs (AMD EPYC, Intel Xeon).", "r²SCAN relaxation of the stack in our DFT code, 10 runs (214 atoms): 120 to 670 s each on 16 vCPUs (AMD EPYC, Intel Xeon)."]}